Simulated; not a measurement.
{"formula": "CuZn5", "space_group": "Amm2", "property": "Bader charges", "method": {"name": "r²SCAN, with Bader's analysis of the density", "program": "our DFT code", "known_error": "In our tests on over 100 crystals, our DFT code's and VASP's mean charges of an element differed by 0.01 e in the median, and by about 0.3 e at most, in perchlorates, where our DFT code's match a calculation with all the electrons."}, "notes": ["Sites are numbered by element in the order of the structure's list, and are given only where an element's atoms differ by 0.05 e or more.", "A Bader charge is not an oxidation state: in a salt it's usually smaller, and in an alloy it also counts how the atoms share the space.", "Our own script averages the atoms' charges, and gives any maximum of the density on a bond between two like atoms of a non-metal or metalloid to those atoms.", "Electrons between the atoms, as in an electride, count as an atom's unless the density has a maximum there."], "caution": "The crystal's structure or ground state is in some doubt; see the notes after the results.", "structure": {"cell": {"a": 4.222, "b": 2.732, "c": 13.994}, "sites": [["Cu", "2a", 0, 0, 0], ["Zn", "2a", 0, 0, 0.3382], ["Zn", "2a", 0, 0, 0.6621], ["Zn", "2b", 0.5, 0, 0.2227], ["Zn", "2b", 0.5, 0, 0.5525], ["Zn", "2b", 0.5, 0, 0.8913]], "relaxed_in": "r²SCAN", "starting_structure": "a calculated one from the Alexandria database"}, "values": {"mean_charges_e": {"Cu": -0.17, "Zn": 0.03}, "charges_of_unlike_sites_e": {"Zn1": 0.03, "Zn2": 0.03, "Zn3": -0.02, "Zn4": 0.09, "Zn5": 0.04}, "mean_basin_volumes_Å3": {"Cu": 13.1, "Zn": 13.5}}, "ground_state": {"method": "r²SCAN", "program": "our DFT code", "energy_above_hull_meV_per_atom": 7, "magnetic_order": "none"}, "notes_on_the_results": {"notes": ["The remaining notes are on the crystal's structure and ground state.", "Another structure of this formula, one from OQMD in space group P-62m, lies 7 meV per atom below the crystal."]}, "run_times": {"this_property": ["Our DFT code, r²SCAN single point with Bader charges (6 atoms, 1,080 k-points): 53 s on 4 vCPUs (Intel Xeon)."]}}